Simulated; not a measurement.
{"formula": "LiY2CrO6", "space_group": "P2_1/c", "property": "relaxed structure and formation energy", "method": {"name": "r²SCAN+U (U = 1 eV on Cr)", "program": "dft", "known_error": "On oxides and halides with a U in our tests, it missed measured formation enthalpies by 0.03 eV per atom and volumes by 1% on average. Its competing phases and elements may have used any of our builds. Put on one zero, their energies agreed within 0.13 meV per atom in nine of ten, but about one magnetic run in fifty ended in another state."}, "notes": ["The hull is built from a list of measured and predicted phases of these elements, in the same method. Most of those were relaxed by a learned potential and then loosely by DFT, which in a few left the potential's cell as it was.", "The energies of the metals with a U, and of O₂, F₂ and Cl₂, each have a shift that is fitted to measured formation enthalpies.", "A label such as O1 counts that element's sites, in the structure's order.", "The formation energy is relative to bcc Li, hcp Y (ferromagnetic in r²SCAN, unlike the real metal; the moments lower that metal by about 40 meV per Y atom), Cr's fitted energy and O₂'s fitted energy.", "Our list of phases has no other structure of this formula, so none was compared.", "r²SCAN+U can choose the wrong magnetic order, or give one to a crystal that really has none."], "caution": "Some of these results are doubtful; see the notes after them.", "values": {"formation_energy_eV_per_atom": -2.965, "energy_above_hull_meV_per_atom": 72, "band_gap_eV": 0.61, "gap_is_direct": false, "least_direct_gap_eV": 0.66, "density_g_per_cm3": 5.17, "volume_Å3_per_atom": 10.68, "magnetic_order": "ferromagnetic", "kind_of_order_is_decided_in_this_method": true, "net_moment_μB_per_formula_unit": 1.0, "dimensions_of_bonding": 3, "is_polar": false, "nearest_neighbours_Å": {"Cr–O": 1.83, "Li–O": 2.0, "Y–O": 2.23}, "neighbours": {"Li": "6 O (2 at 2.00, 2 at 2.10 and 2 at 2.15 Å) [LiO₆ octahedron, angles 87 to 93°]", "Y": "8 O at 2.23 to 2.61 Å [1 more O at 3.10 Å]", "Cr": "6 O (2 at 1.83 and 4 at 1.88 Å) [CrO₆ octahedron]", "O1": "1 Cr at 1.88 Å, 1 Li at 2.10 Å and 3 Y (1 at 2.26, 1 at 2.47 and 1 at 2.51 Å)", "O2": "1 Cr at 1.83 Å, 1 Li at 2.15 Å and 3 Y (1 at 2.34, 1 at 2.46 and 1 at 2.61 Å)", "O3": "1 Cr at 1.88 Å, 1 Li at 2.00 Å and 2 Y at 2.23 and 2.25 Å"}, "shortest_distances_of_other_pairs_Å": {"Li–Y": 2.97, "Y–Cr": 3.01, "Y–Y": 3.68, "Li–Cr": 3.7}, "lowest_mixture_of_other_formulas": [{"formula": "Li2CrO4", "space_group": "R-3", "share_of_atoms": 0.35, "formation_energy_eV_per_atom": -2.08, "structure_is_from": "the Materials Project"}, {"formula": "Y5Cr2O12", "space_group": "C2", "share_of_atoms": 0.317, "formation_energy_eV_per_atom": -3.315, "structure_is_by_analogy": true}, {"formula": "Y2O3", "space_group": "Ia-3", "share_of_atoms": 0.25, "formation_energy_eV_per_atom": -3.96, "structure_is_from": "the Materials Project"}, {"formula": "YCrO3", "space_group": "Pnma", "share_of_atoms": 0.083, "formation_energy_eV_per_atom": -3.226, "structure_is_from": "the Materials Project"}], "energy_above_that_mixture_meV_per_atom": 72}, "structure": {"cell": {"a": 5.185, "b": 5.562, "c": 8.951, "beta": 124.18}, "sites": [["Li", "2a", 0, 0, 0], ["Y", "4e", 0.2272, 0.0788, 0.7454], ["Cr", "2d", 0.5, 0, 0.5], ["O", "4e", 0.1511, 0.1787, 0.4494], ["O", "4e", 0.2807, 0.7182, 0.4456], ["O", "4e", 0.3616, 0.0339, 0.2571]], "relaxed_in": "r²SCAN+U (U = 1 eV on Cr)", "before_relaxation": {"source": "a guess, made by putting other elements into a known structure and scaling its cell", "space_group": "P2_1/c", "cell": {"a": 5.346, "b": 5.445, "c": 9.219, "beta": 125.19}, "sites": [["Li", "2a", 0, 0, 0], ["Y", "4e", 0.2393, 0.051, 0.7485], ["Cr", "2d", 0.5, 0, 0.5], ["O", "4e", 0.1719, 0.1931, 0.458], ["O", "4e", 0.2617, 0.7183, 0.4534], ["O", "4e", 0.3435, 0.0205, 0.2589]]}}, "notes_on_the_results": {"notes": ["DFT reaches this structure both by itself and after a learned potential has taken the relaxation's first steps. No distortion of lower symmetry was looked for, except any that an order of spins or orbitals brings, so the crystal may be unstable against one.", "Through its 6 O, Li shares faces with 2 Y, edges with 4 Y, and corners with 2 Y and 6 Cr. Through its 8 O, Y shares faces with 1 Li and 1 Cr, edges with 2 Li, 4 Y and 2 Cr, and corners with 1 Li, 6 Y and 1 Cr. Through its 6 O, Cr shares faces with 2 Y, edges with 4 Y, and corners with 6 Li and 2 Y.", "Occupations of the d shells' natural orbitals, out of 1 for each spin, with U = 1 eV on Cr: Cr, majority 0.97, 0.48, 0.45, 0.40, 0.37 and minority 0.41 × 2, 0.29, 0.27, 0.20.", "The electrons with a U may settle in several states, and this is the lowest that a search found in this cell.", "The band gap is indirect, from a point near k = (0.5, 0.36, 0) to the zone-boundary point k = (0.5, 0, 0). Both edges of the gap belong to the majority spin. The least direct gap within one spin lies at the zone-boundary point k = (0.5, 0, 0). Here k is in the reciprocal axes of the conventional cell.", "In our tests on oxides of tetravalent or pentavalent Cr, so narrow a gap in r²SCAN with a U was typically a quarter of HSE06's. So it may be several times too narrow, though the only one that we could set against measurement was too wide."]}, "run_times": {"relaxation_and_ground_state": ["The learned potential PET-OMat, first guess at the structure, which DFT may not use (20 atoms): 9 s on 4 vCPUs (Intel Xeon).", "r²SCAN+U single point, 7 runs (20 atoms): from 12 s (24 k-points, spin-polarised, light settings) to 34 s (48 k-points, spin-polarised) on 4 vCPUs (Intel Xeon), summing to 2.9 min.", "r²SCAN+U single point, 21 runs (spin-polarised): from 10 s (20 atoms, 100 k-points, light settings) to 3.9 min (80 atoms, 60 k-points) on 16 vCPUs (Intel Xeon), summing to 15 min.", "r²SCAN+U search for the lowest filling of the orbitals, 3 runs (20 atoms, 12 k-points, spin-polarised, light settings): 14 s to 4.4 min each on 4 vCPUs (Intel Xeon), summing to 7.9 min.", "r²SCAN+U relaxation, 2 runs (20 atoms, spin-polarised): 22 s (96 k-points, 6 steps) and 30 s (48 k-points, 9 steps) on 16 vCPUs.", "r²SCAN+U single point with band energies, 3 runs (20 atoms, 240 k-points, spin-polarised): from 18 s (bands at 201 k-points) to 38 s (bands at 25 k-points) on 16 vCPUs, summing to 80 s.", "Together these used 5.4 vCPU-hours."]}}